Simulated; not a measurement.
{"formula": "SnGe3Te4", "space_group": "R3m", "property": "lattice thermal conductivity", "of": {"temperature_K": 300}, "method": {"name": "the phonons' Boltzmann equation with three-phonon, four-phonon and isotope scattering but none by electrons, and wave-like tunnelling between branches, on forces from r²SCAN+rVV10", "program": "The DFT code, phono3py 4.13 and FourPhonon 1.3, with our own scripts for the force constants", "known_error": "In our test of r²SCAN near 300 K on 44 crystals that are bonded in three dimensions, it lay typically 13% above single crystals' measured values and 50% above polycrystals', and one in ten was off by a factor of 2. None of those was a metal or a magnet, or held hydrogen."}, "notes": ["The conductivity is the ordered model's. Scattering by disorder is left out, so the disordered alloy's may be several times lower, above all where it mixes unlike masses.", "The conductivity is a mean over directions, for the perfect lattice as it is at 0 K, whether or not that survives to this temperature.", "The strongest bonds set the cubic forces' share, which says little of a loosely held atom.", "The carriers' medians are weighted by the heat that each mode carries, and that of the free path needn't be the product of the other two. These medians follow whichever modes still carry the heat, so more scattering can raise them.", "Branches are counted from the lowest at each wavevector.", "The phonons' mesh has 1,701 wavevectors, and a listed mode's share of the heat is that of all its equivalent wavevectors together. The modes nearest Γ also stand for the longer waves that the mesh misses, so their shares, and those of the lowest frequencies, depend on the mesh.", "Tunnelling between branches is in the conductivity, and is left out of the shares of the heat and of the medians. Tunnelling isn't calculated again for any figure in grains, with one isotope or without four-phonon scattering.", "The grains' walls are taken to scatter every phonon.", "As calculated, the crystal has no gap, or one of under 0.1 eV. Heat that electrons carry, which is most of a good metal's, is left out, and so is their scattering of phonons.", "The heat capacity and the diffusivity too are the vibrations' alone.", "Wavevectors q are in the reciprocal axes of the conventional cell.", "The values leave out spin–orbit coupling.", "The remaining notes are on the crystal's structure and ground state.", "The ground state's two gaps alone don't show whether spin–orbit coupling has inverted the bands."], "caution": "Some of these results are doubtful; see the notes after them.", "values": {"conductivity_W_per_m_K": 2.3, "conductivity_by_axis_W_per_m_K": {"a": 2.5, "b": 2.5, "c": 2.0}, "isotopically_pure_conductivity_W_per_m_K": 2.4, "conductivity_in_100_nm_grains_W_per_m_K": 2.0, "lattice_thermal_diffusivity_mm2_per_s": 1.7, "isochoric_heat_capacity_MJ_per_m3_K": 1.41, "heat_carriers": {"median_free_path_nm": 10, "median_speed_km_per_s": 1.5, "median_lifetime_ps": 7.3, "percent_of_heat_capacity_that_carries_half_the_heat": 5.2}, "frequency_below_which_heat_is_carried_cm-1": {"50%": 47, "90%": 118}, "percent_of_heat_by_frequency_cm-1": {"0 to 20": 11, "20 to 40": 29, "40 to 60": 25, "60 to 80": 15, "80 to 100": 8, "100 to 120": 3, "120 to 140": 5, "over 140": 5}, "percent_of_heat_by_branch": {"1": 20, "2": 18, "3": 17, "4": 5, "5": 3, "6": 2, "7 to 24": 34}, "modes_that_carry_the_most_heat": [{"branch": 3, "at": "q = (1/9, 0, 0)", "equivalent_wavevectors": 6, "frequency_cm-1": 19, "speed_km_per_s": 3.9, "lifetime_ps": 25, "percent_of_heat": 2.1}, {"branch": 2, "at": "q = (1/9, 0, 0)", "equivalent_wavevectors": 6, "frequency_cm-1": 11, "speed_km_per_s": 2.4, "lifetime_ps": 39, "percent_of_heat": 1.3}, {"branch": 3, "at": "q = (1/9, 1/9, 1/7)", "equivalent_wavevectors": 12, "frequency_cm-1": 35, "speed_km_per_s": 3.4, "lifetime_ps": 13, "percent_of_heat": 1.2}, {"branch": 3, "at": "q = (0, 1/9, 1/7)", "equivalent_wavevectors": 6, "frequency_cm-1": 21, "speed_km_per_s": 3.1, "lifetime_ps": 26, "percent_of_heat": 1.2}, {"branch": 3, "at": "q = (1/9, 1/9, 0)", "equivalent_wavevectors": 6, "frequency_cm-1": 31, "speed_km_per_s": 3.4, "lifetime_ps": 24, "percent_of_heat": 1.1}, {"branch": 1, "at": "q = (1/9, 0, 0)", "equivalent_wavevectors": 6, "frequency_cm-1": 11, "speed_km_per_s": 2.4, "lifetime_ps": 32, "percent_of_heat": 1.0}, {"branch": 3, "at": "q = (1/9, 0, 1/7)", "equivalent_wavevectors": 6, "frequency_cm-1": 26, "speed_km_per_s": 3.8, "lifetime_ps": 14, "percent_of_heat": 0.9}, {"branch": 2, "at": "q = (1/9, 1/9, 1/7)", "equivalent_wavevectors": 12, "frequency_cm-1": 21, "speed_km_per_s": 2.9, "lifetime_ps": 14, "percent_of_heat": 0.9}], "heat_capacity_weighted_anharmonic_linewidth_percent_of_frequency": 2.1, "cubic_forces_at_classical_thermal_displacements_percent_of_harmonic": 25, "four_phonon_percent_of_heat_carrying_phonons_scattering": 15, "tunnelling_percent_of_conductivity": 8}, "structure": {"cell": {"a": 8.494, "c": 11.069}, "sites": [["Sn", "3a", 0, 0, 0], ["Ge", "9b", 0.1666, 0.8334, 0.315], ["Te", "3a", 0, 0, 0.5189], ["Te", "9b", 0.1694, 0.8306, 0.8517]], "relaxed_in": "r²SCAN+rVV10", "starting_structure": "an ordered model of a disordered alloy, made by putting other elements into a structure from the Materials Project or the Crystallography Open Database and relaxing it with the learned potential PET-OMat"}, "ground_state": {"method": "r²SCAN+rVV10", "program": "dft", "energy_above_hull_meV_per_atom": 38, "magnetic_order": "none"}, "notes_on_the_results": {"notes": ["The force constants were fitted to the forces in 170 randomly displaced supercells, without the long-range forces of Born charges, which couldn't be calculated.", "The conductivity would be 19% higher without four-phonon scattering, and 4% lower in the relaxation-time approximation.", "Our own correction for the longest sound waves, which phono3py's mesh samples poorly, gives 5% of the conductivity.", "The fitted force constants give no imaginary phonon.", "Its harmonic spectrum, by frozen waves, isn't settled, since in the runs for the forces the crystal didn't keep the energy or the gap with which it relaxed. So its stability isn't known, and the same may have spoilt the numbers here.", "The remaining notes are on the crystal's structure and ground state.", "In r²SCAN+rVV10, a gap as narrow as this crystal's is often half the real one, or less."]}, "run_times": {"this_property": ["Drawing of randomly displaced supercells: 1 s on 4 vCPUs (Intel Xeon).", "r²SCAN+rVV10 single point, 174 runs: from 10 s (24 atoms, 24 k-points) to 64 s (40 atoms, 48 k-points) on 16 vCPUs, summing to 63 min.", "phono3py and FourPhonon, phonon Boltzmann transport with three-phonon scattering and randomly sampled four-phonon processes, after a fit of force constants to given forces (8 atoms, 1,701 three-phonon q-points): 2.6 min on 16 vCPUs (AMD EPYC).", "Together these used 17 vCPU-hours."]}}